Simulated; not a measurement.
{"formula": "MoRu3", "space_group": "P-6m2", "property": "dilute substitutional solute", "of": {"solute": "Cu"}, "method": {"name": "r²SCAN supercell, relaxed in a fixed cell and corrected for its strain", "program": "dft", "known_error": "In pure non-magnetic metals, plain r²SCAN missed 22 measured heats of solution by 0.13 eV on average and up to 0.5, 32 changes of volume by 0.6 Å³ and up to 3.8, with transition metals' the worst, and 18 bindings with a vacancy by 0.07 eV and up to 0.2, and all three heats at saturation were 0.3 to 0.7 eV too high; no compound was checked."}, "notes": ["One atom of Cu took the place of one of Mo or Ru in a supercell of 48 atoms that repeats every 9.5 Å, and the atoms were relaxed in the fixed cell. Each of three unlike sites was calculated.", "No site between the atoms was calculated. Each relaxation kept its starting symmetry, so a lower form with less would have been missed. Zero-point motion and the entropy of vibrations are left out.", "An element's sites are numbered in the order in which the structure lists them."], "caution": "The crystal's structure or ground state is in some doubt; see the notes after the results.", "values": {"replaces": "Mo", "heat_of_solution_from_its_element_eV": 0.01, "chemical_potential_of_the_replaced_atom_for_that_heat_from_its_element_eV": 0.0, "heat_of_solution_at_saturation_eV": 0.01, "change_of_volume_Å3_per_solute_atom": -3.6}, "structure": {"cell": {"a": 2.729, "c": 8.698}, "sites": [["Mo", "1a", 0, 0, 0], ["Ru", "1b", 0, 0, 0.5], ["Ru", "2h", "1/3", "2/3", 0.2559]], "relaxed_in": "r²SCAN", "starting_structure": "an ordered model of a disordered alloy, made by putting other elements into a structure from the Materials Project or the Crystallography Open Database and relaxing it with the learned potential PET-OMat"}, "ground_state": {"method": "r²SCAN", "program": "dft", "energy_above_hull_meV_per_atom": 108, "magnetic_order": "none"}, "notes_on_the_results": {"notes": ["Its heat of solution on Mo is 0.01 eV, counted from fcc Cu (space group Fm-3m). That is for the growth of the host that favours the solute most, with a chemical potential, counted from the element at 0 K, of 0.00 eV for Mo, in equilibrium with solid MoRu₇ from our own calculations. It would be 0.63 eV on Ru2 and 0.76 eV on Ru1, in the growth that favours each. None of the compounds of Cu that were calculated would form first in that growth, so the heat at saturation is the same. With little or no cost even then, it may dissolve far beyond the dilute limit, or form a compound that isn't listed. The host lies 88 meV per atom above its competing phases, which set the chemical potentials. Its own atoms' are on average that much higher, and one element's may be several times that, which would shift the heats.", "Relaxing moves the nearest atoms: 6 Ru by under 0.01 Å on average; 6 Mo by 0.05 Å inwards on average. By the cell's stress and the host's bulk modulus, each atom of Cu would shrink the crystal by 3.6 Å³, or 26% of a mean atom's volume. For the fixed cell's strain, 0.01 eV has been taken off its energy there. The Cu has next to no moment.", "The remaining notes are on the crystal's structure and ground state.", "The crystal lies 108 meV per atom above another structure of this formula, one from the Materials Project in space group P6_3/mmc."]}, "run_times": {"this_property": ["Choice of a supercell: 4 s on 16 vCPUs (AMD EPYC).", "r²SCAN single point, 5 runs: from 11 s (4 atoms, 2,592 k-points) to 7.2 min (48 atoms, 6×6×6 k-mesh) on 4 vCPUs, summing to 14 min.", "r²SCAN single point, 3 runs (48 atoms, 25 k-points, spin-polarised): 27 to 31 s each on 16 vCPUs (AMD EPYC), summing to 86 s.", "r²SCAN single point (48 atoms, 6×6×6 k-mesh): 5 s on one H100 GPU.", "r²SCAN relaxation in a fixed cell, 4 runs (48 atoms, 25 k-points): from 54 s (4 steps) to 83 s (5 steps) on 4 vCPUs, summing to 4.5 min.", "r²SCAN relaxation in a fixed cell (48 atoms, 25 k-points, 5 steps): 35 s on 16 vCPUs (AMD EPYC).", "r²SCAN relaxation in a fixed cell (48 atoms, 25 k-points, 4 steps): 4 s on one H100 GPU.", "Together these used 1.8 vCPU-hours and 9 s of an H100.", "Its runs, timed or not, include those on the perfect crystal, but not any shared ones behind its elements' energies and its competing phases."]}}